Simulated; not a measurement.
{"formula": "GaAs", "space_group": "F-43m", "property": "point defect", "of": {"defect": "interstitial F"}, "method": {"name": "DD-RSH-CAM supercell at one k-point, with the atoms relaxed from where r²SCAN left them after a search in PBEsol, and corrected for its size, with r²SCAN's changes of energy in a larger supercell of 128 atoms", "program": "VASP 6.6.1, with our DFT code for the band gap and the permittivities, and pydefect 0.10.1 for the correction", "known_error": "This sort of defect wasn't checked systematically, but donors' levels deeper than 0.1 eV were 0.4 eV from measured ones on average, and anion vacancies' 0.2 eV; those tests had no larger supercell and no relaxation in the hybrid. This method failed a later check on impurities of many sorts, though it would have passed without the cases in Ge. It missed 6 of 24 measured levels, and we allowed at most a fifth. With each missed one put at a band edge, it was off by 19% of the gap on average, and a guess of mid-gap by 28%. That leaves out 82 more, which it hadn't settled or hadn't been run for. Of the 17 in hosts other than Ge it missed 3, and was off by 14%, against that guess's 25%."}, "notes": ["Charges from +1 to −1 were calculated, in a supercell of 54 atoms whose images lie 12.0 Å apart. There, at one mean-value k-point, away from Γ, VASP relaxed eleven defect structures with PBEsol, and then, with r²SCAN, the best at each charge that the defect held. A relaxation stops, often at its first step in the second functional, once it is predicted to gain under 4 meV more in the first or 8 meV in the second, and that gain is counted. One that runs out of steps may have up to 50 meV left. The size correction (after Kumagai and Oba) uses a static permittivity of 13.6.", "Only its likeliest places were calculated, so a lower one may have been missed. Only the nearest neighbours are listed, so longer bonds may be left out."], "caution": "Some of these results are doubtful; see the notes after them.", "structure": {"cell": {"a": 5.666}, "sites": [["Ga", "4a", 0, 0, 0], ["As", "4c", 0.25, 0.25, 0.25]], "relaxed_in": "r²SCAN", "starting_structure": "a measured one from the Crystallography Open Database"}, "values": {"host_band_gap_eV": 1.53, "stable_charges": [1, -1], "transition_levels": [{"charges": "+1/-1", "above_valence_band_eV": 0.24, "below_conduction_band_eV": 1.29}]}, "ground_state": {"method": "r²SCAN", "program": "our DFT code", "energy_above_hull_meV_per_atom": 0, "magnetic_order": "none"}, "notes_on_the_results": {"notes": ["VASP then relaxed the perfect cell and three of the defect's structures in DD-RSH-CAM, on the same lattice. The perfect cell's atoms hardly moved. The valence-band top is the perfect cell's highest level, moved by r²SCAN's step from its k-point to the true top, and the gap of 1.5 eV is DD-RSH-CAM's by our DFT code. DD-RSH-CAM's share of exact exchange falls from 100% at short range to 9% at long range, which is the inverse of the crystal's electronic permittivity, and is half way between at 0.4 Å.", "With r²SCAN, VASP also relaxed the states that are stable or nearly so in a larger supercell, of 128 atoms whose images lie 16.0 Å apart, and corrected them likewise. That changed their energies by +0.36 eV at +1, +0.07 eV at 0 and −0.04 eV at −1. DD-RSH-CAM wasn't run in that cell, and its energies at those charges are given the same changes. A still larger cell might move a level by up to as much again, either way.", "As the Fermi level rises through the gap, the defect's charge goes from +1 to −1. (+1/−1) lies 0.24 eV above the valence-band top and 1.29 eV below the conduction-band bottom. It takes more than one electron at once (negative U), and there the charge 0 lies 0.21 eV higher by a hydrogen-like estimate.", "Counting from the valence-band top, the study from r²SCAN's energies, in HSE06's gap of 1.4 eV, has (+1/−1) at 0.06 eV. That puts (+1/−1) 1.29 eV below HSE06's conduction-band bottom.", "At a charge of −1, it has 4 Ga at 2.24 to 2.37 Å. At a charge of +1, it has 1 As at 1.87 Å and 1 Ga at 1.90 Å.", "The defect's own relaxation in DD-RSH-CAM gained 0.07 eV at +1, 0.02 eV at 0 and 0.01 eV at −1.", "The functionals r²SCAN, HSE06 and DD-RSH-CAM agree that this defect can turn positive (a donor level) or negative (an acceptor level), and that it is stable at a charge of +1 and −1. A level counts here however deep it is, and needn't dope the crystal. Further charges may be stable in r²SCAN. The one level that can be compared is (+1/−1): r²SCAN, HSE06 and DD-RSH-CAM put it 4%, 17% and 16% of the way up their gaps, and differ by 13% of the gap. These results aren't independent: each hybrid starts from r²SCAN's structures and spins and tries no other charge, and r²SCAN takes HSE06's band edges.", "Across a series of dopants between the atoms in this crystal, r²SCAN, HSE06 and DD-RSH-CAM mostly agree on the trend of the levels that all three give as values. Among 16 dopants, 66 pairs of those levels have the same charges and lie at least 5% of the gap apart in some functional, and all three put 65 of these pairs in the same order. That leaves out any level that one of them doesn't settle, on which they may agree less. On whether a dopant can turn positive, negative, both or neither anywhere in the gap, they agree for 18 of the 18 whose stable charges all three give.", "The remaining notes are on the crystal's structure and ground state.", "At its size, the gap in r²SCAN is typically 20 to 40% too narrow, by our tests, and can be under half the real one."]}, "run_times": {"this_property": ["Our DFT code, r²SCAN DFPT permittivity and Born charges with their ground state (2 atoms, 8×8×8 k-mesh, further k-points of its own for the field's response): 8 s on 4 vCPUs (Intel Xeon).", "Our DFT code, RPA@r²SCAN dielectric matrix at one q-point with its ground state (2 atoms, 2×2×2 k-mesh, 408 empty bands, 150 eV screening cutoff): 3 s on 4 vCPUs (Intel Xeon).", "Our DFT code, DD-RSH-CAM single point (2 atoms, 7×7×7 k-mesh): 7 s on 16 vCPUs (Intel Xeon).", "Our DFT code, DD-RSH-CAM's screened stand-in single point with band energies (2 atoms, 7×7×7 k-mesh, bands at 1 k-point): 9 s on 16 vCPUs (Intel Xeon).", "Our DFT code, r²SCAN single point (2 atoms, 6×6×6 k-mesh): 3 s on 4 vCPUs (AMD EPYC).", "Our DFT code, HSE06 single point with band energies (2 atoms, 7×7×7 k-mesh, bands at 1 k-point): 8 s on 16 vCPUs (AMD EPYC).", "Our DFT code, r²SCAN single point with band energies (2 atoms, 7×7×7 k-mesh, bands at 4 k-points): 4 s on 4 vCPUs (AMD EPYC).", "Our DFT code, r²SCAN DFPT Γ-point phonons, permittivity and Born charges with their ground state (2 atoms, 8×8×8 k-mesh, further k-points of its own for the field's response): 16 s on 4 vCPUs (Intel Xeon).", "pydefect, finite-size charge corrections, 15 runs: 2 to 3 s each on 4 vCPUs (AMD EPYC), summing to 34 s.", "Its runs, timed or not, include those on the perfect crystal, and the semilocal search for the defect's structures."]}}